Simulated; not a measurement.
{"material": "amorphous WO₃", "defect": "interstitial Li", "method": "These results are calculated by density functional theory, in the hybrid HSE06 unless a key names another functional. The film is modelled by 6 periodic cells, with no surface, which were chosen from 7 for a low energy and a wide gap. First the learned potential PET-MAD-S 1.6 quenched them from the melt at about 70 K/ps, with springs to keep hot anions from pairing. r²SCAN then aged each by keeping whichever of over 100 local disturbances lowered it, and r²SCAN+rVV10 relaxed it to zero stress. Plain r²SCAN then relaxed its atoms once more. Each site is a random hollow of a cell. The film only relaxes about the defect, and isn't melted or annealed with it, so an impurity that was there during growth may be bonded otherwise. The search can move the defect by a bond or more, and to another place at each charge. Our plane-wave PAW DFT code relaxed each charge at fixed volume and spin, first in r²SCAN (500 eV) from distorted starts and from the neighbouring charges' structures, and then in HSE06 (450 eV) from the best of those, at Γ. Spin–orbit coupling and zero-point motion are left out. Charged cells have Kumagai and Oba's correction, and vertical levels that of Gake et al., both in our own code, with the film's dielectric constants from perturbation theory in r²SCAN, at Γ in one to three of its cells.", "known_error": "In our tests, mostly on vacancies, H and main-group guests in oxides and nitrides, a site's thermodynamic level in HSE06 moved by 0.05 eV in VASP at the same structures (root mean square), by 0.2 in a cell four times as large, and by 0.2 with 60% more starts, which moved a mean of six sites by 0.1. Most hardly moved, and a few by 1 eV or more. Those starts moved HSE06's vertical levels by 0.4 eV, and formation energies in both HSE06 and r²SCAN by 0.2, apart from two sites in Si₃N₄. Where we compared them, HSE06's gaps of such cells lay from about 1.5 eV under measured ones (SiO₂ and AlN) to about 1 over (Nb₂O₅), so whether a level near an edge is in a real film's gap isn't settled.", "check_against_measurements": "In HSE06, eleven vertical levels in amorphous oxides were 0.9 eV from measured absorption, photoemission and detrapping energies (root mean square), which misses our bar of 0.6, though an absorption also has the attraction that these leave out. The error in a change was 1.2 eV, against 2.1 for predicting none. HSE06's thermodynamic levels in two silicate glasses failed against redox potentials in melts: under 80% of pairs were in order, and changes were worse than predicting none. A melt compensates each charge and these cells don't, and the errors follow the defect's charge, by about 1 eV for each unit.", "definitions": "A level is the Fermi level at which two relaxed charges are equal in energy, whatever barrier lies between them. A vertical level keeps the atoms of its first charge, and has no attraction between electron and hole. Each method's edges are its own highest filled and lowest empty levels of the same cell with nothing added. They can be tail states, and they and the film's own traps can lie on the miscoordinated atoms that a fast quench leaves. U is the level at which a charge gains an electron less that at which it loses one. It is given only at sites where every carrier is on or beside the defect, and the spin on the Li changes in both steps with no bond between anions made or broken, so its mean needn't be the difference of the mean levels. A carrier counts as spread if under about half of it lies in a sphere of 15 atoms' volume. So small a cell can't hold a shallow, hydrogen-like state. A state with no unpaired electron is spin-restricted. Each method has its own state of each charge, which is the lowest that it found, except that one with a spread carrier has to be 0.7 eV lower to count, and one with a carrier trapped elsewhere 0.5 eV. Charges that weren't tried can be lower, as the film itself can trap further carriers. A bond is any contact within 0.45 Å of the covalent radii's sum that no third atom bridges at over 80°. Formation energies have the Fermi level at the method's own valence edge, and exchange atoms with bcc Li. They leave out what the glass itself gained, where undoing the defect shows a gain. If the Li held all the change, its formal valence would be the charge. An atom's spin or share is that in its Voronoi cell.", "charges_tried": ["+1", "0"], "site": "5 of 6", "place_angstrom": [10.38, 2.34, 2.42], "the_host_cells_atoms_by_number_of_bonds_in_r2scan": {"O": {"1": 19, "2": 59, "3": 2, "4": 1}, "W": {"4": 2, "5": 11, "6": 14}}, "structure_before_relaxing_made_from_the_r2scan_host": {"lattice_angstrom": [[13.374, -1.443, -0.63], [-1.447, 11.248, -0.849], [-0.595, -0.816, 14.211]], "positions_angstrom": {"O1": [7.93, -0.95, 10.58], "O2": [1.66, 8.28, 4.82], "O3": [2.89, 4.2, 7.18], "O4": [11.06, 7.32, 10.98], "O5": [3.67, 4.47, -1.03], "O6": [5.8, 1.0, 13.65], "O7": [8.21, 0.71, 8.37], "O8": [-0.3, 8.32, -0.33], "O9": [2.09, 5.77, 5.51], "O10": [-0.54, 13.14, 4.36], "O11": [12.19, 4.43, -0.32], "O12": [3.42, 1.21, 6.12], "O13": [3.46, 5.69, 9.43], "O14": [5.84, 3.75, 13.63], "O15": [7.84, 7.04, 8.69], "O16": [6.9, 5.35, 4.56], "O17": [5.08, 8.54, 5.08], "O18": [1.64, 6.69, -0.65], "O19": [-0.4, 6.8, 5.9], "O20": [3.27, 6.13, 12.15], "O21": [5.88, 5.68, 10.24], "O22": [7.92, 1.1, 1.67], "O23": [0.51, 3.39, 12.7], "O24": [0.62, 9.84, 10.34], "O25": [-3.66, 6.85, 10.05], "O26": [6.2, 7.37, 2.68], "O27": [7.21, 4.53, 8.21], "O28": [2.78, 0.08, 9.19], "O29": [3.03, 1.44, 2.77], "O30": [1.18, 8.39, 12.4], "O31": [1.45, 4.8, 10.67], "O32": [3.33, 8.43, 0.15], "O33": [3.04, 2.9, 9.39], "O34": [4.44, 5.93, 4.45], "O35": [-1.07, 6.34, 11.54], "O36": [5.82, 9.74, 0.2], "O37": [1.35, 10.52, 0.43], "O38": [5.23, 7.59, 11.85], "O39": [3.17, 3.33, 4.43], "O40": [10.3, -0.29, 13.79], "O41": [6.89, 9.04, 7.17], "O42": [3.28, 7.71, 6.97], "O43": [6.28, 10.46, 12.46], "O44": [9.88, 5.69, 12.91], "O45": [1.31, 8.28, 1.88], "O46": [0.8, 8.83, 7.28], "O47": [7.24, 1.49, 10.84], "O48": [0.71, 10.76, 3.5], "O49": [3.08, -0.27, 13.44], "O50": [-1.12, 8.32, 9.1], "O51": [8.71, 9.03, 11.07], "O52": [9.65, 8.48, 6.99], "O53": [9.69, 0.83, 11.44], "O54": [10.35, 3.34, 11.51], "O55": [5.14, 7.86, 8.94], "O56": [5.92, 6.74, 6.68], "O57": [3.69, 9.47, 12.51], "O58": [5.3, 1.23, 9.15], "O59": [9.88, 8.29, 13.41], "O60": [4.44, -0.23, 11.14], "O61": [8.25, 2.56, 13.21], "O62": [5.25, 0.45, 1.33], "O63": [0.55, 3.44, 8.47], "O64": [4.39, 2.77, 0.71], "O65": [1.24, 6.07, 7.99], "O66": [1.91, 1.93, 0.27], "O67": [0.2, -0.36, 9.06], "O68": [4.63, 2.32, 11.52], "O69": [2.16, 1.4, 11.48], "O70": [-0.5, 0.79, 12.27], "O71": [8.54, 5.88, 6.47], "O72": [5.73, 7.0, 0.08], "O73": [8.07, 6.54, 11.33], "O74": [2.95, 8.22, 10.38], "O75": [3.34, 9.81, 3.1], "O76": [7.71, 7.84, 4.97], "O77": [8.01, 3.16, 5.9], "O78": [7.95, 3.98, 10.74], "O79": [5.28, 4.11, 6.17], "O80": [11.86, 4.17, 8.28], "O81": [4.6, 10.06, 7.61], "W82": [3.67, 4.66, 5.5], "W83": [8.65, 2.47, 11.57], "W84": [4.74, 2.51, 13.33], "W85": [8.14, 7.74, 6.88], "W86": [-2.12, 6.05, 13.2], "W87": [4.94, 8.34, 6.91], "W88": [11.49, 5.44, 9.33], "W89": [2.47, 1.43, 4.72], "W90": [1.18, 7.13, 6.41], "W91": [7.0, 0.33, 0.49], "W92": [0.9, 1.63, 12.73], "W93": [4.37, 6.98, 10.23], "W94": [9.6, 7.51, 11.92], "W95": [9.35, -0.67, 12.45], "W96": [2.31, 9.73, 11.35], "W97": [3.53, 1.15, 1.07], "W98": [1.75, 9.27, 3.33], "W99": [6.15, 7.06, 4.34], "W100": [7.21, 4.58, 6.31], "W101": [3.75, 1.37, 10.01], "W102": [1.88, 4.44, 8.73], "W103": [7.6, 5.56, 9.77], "W104": [1.95, 4.88, 12.42], "W105": [5.0, 8.32, -0.67], "W106": [-0.01, 9.82, 8.62], "W107": [1.42, 8.78, -0.11], "W108": [7.07, 0.12, 9.47], "Li109": [10.38, 2.34, 2.42]}}, "gap_in_hse06_ev": 3.59, "gap_in_r2scan_ev": 2.62, "levels": [{"charges": "+1/0", "above_valence_edge_in_hse06_ev": 3.09, "below_conduction_edge_in_hse06_ev": 0.5, "above_valence_edge_in_r2scan_ev": 2.4, "notes_on_hse06": ["Here a carrier lies mainly on the film's atoms beyond the defect's first neighbours at charge 0, in a trap that the film has anyway or that the defect made."]}], "states_in_hse06": [{"charge": "+1", "unpaired_electrons": 0, "lowest_of_the_charges_tried_at_fermi_levels": "below 3.09 eV", "formation_energy_in_r2scan_ev": -5.36, "correction_included_in_hse06_ev": 0.14, "bonds_of_the_added_Li": "O at 1.94, O at 1.99, O at 2.06 Å", "unpaired_electrons_tried_in_either_method": [0], "starts": {"HSE06": 1, "r²SCAN": 7}, "largest_force_ev_per_angstrom": 0.018, "relaxed_positions_of_atoms_that_moved_over_0.15_angstrom": {"O1": [7.98, -0.8, 10.47], "O4": [11.04, 7.47, 11.09], "O7": [8.1, 0.78, 8.17], "O10": [-0.62, 13.14, 4.17], "O11": [12.0, 4.49, -0.24], "O12": [3.21, 1.19, 6.16], "O22": [8.11, 1.15, 1.29], "O40": [9.88, -0.03, 13.7], "O43": [6.11, 10.39, 12.2], "O47": [7.31, 1.63, 10.67], "O53": [9.69, 0.91, 11.28], "O59": [9.75, 8.41, 13.46], "O61": [8.32, 2.42, 13.2], "O78": [7.95, 4.1, 10.86], "W91": [6.98, 0.3, 0.32], "W95": [9.2, -0.6, 12.23], "W108": [7.04, 0.21, 9.33], "Li109": [9.66, 2.17, 0.58]}}, {"charge": "0", "unpaired_electrons": 1, "carriers": "some trapped elsewhere in the film", "lowest_of_the_charges_tried_at_fermi_levels": "above 3.09 eV", "formation_energy_in_r2scan_ev": -2.96, "bonds_of_the_added_Li": "O at 1.94, O at 1.96, O at 2.05 Å", "atoms_with_most_spin": [{"atom": "W97", "spin": 0.56, "from_the_added_atom_angstrom": 6.2, "bonds": "O at 1.79, O at 1.93, O at 1.95, O at 1.97, O at 2.00, O at 2.02 Å"}], "other_minima": [{"uncorrected_energy_over_this_in_hse06_ev": 0.06, "unpaired_electrons": 1}], "unpaired_electrons_tried_in_either_method": [1], "starts": {"HSE06": 2, "r²SCAN": 14}, "largest_force_ev_per_angstrom": 0.027, "relaxed_positions_of_atoms_that_moved_over_0.15_angstrom": {"O1": [8.0, -0.79, 10.43], "O4": [11.06, 7.58, 11.25], "O6": [5.77, 0.92, 13.46], "O7": [8.09, 0.8, 8.16], "O10": [-0.65, 13.13, 4.18], "O11": [11.95, 4.47, -0.23], "O12": [3.19, 1.17, 6.16], "O21": [5.94, 5.77, 10.13], "O22": [8.12, 1.14, 1.31], "O40": [9.93, 0.03, 13.7], "O43": [6.14, 10.4, 12.2], "O47": [7.29, 1.64, 10.65], "O52": [9.63, 8.53, 6.81], "O53": [9.66, 0.94, 11.28], "O59": [9.63, 8.4, 13.56], "O67": [0.14, -0.5, 9.1], "O70": [-0.59, 0.92, 12.3], "O73": [8.12, 6.66, 11.23], "O80": [11.86, 4.03, 8.36], "W86": [-2.16, 6.16, 13.3], "W94": [9.54, 7.64, 12.04], "W95": [9.2, -0.58, 12.27], "W108": [7.05, 0.23, 9.33], "Li109": [9.6, 2.18, 0.55]}}]}